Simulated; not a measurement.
{"formula": "Nb3V2Si3", "space_group": "P6_3/mcm", "property": "optical response and colour of a metal", "method": {"name": "r²SCAN", "program": "dft", "known_error": "In our tests on 21 metals, its reflectance near 633 nm missed the measured one by 4 percentage points in the median, but by 19 to 28 in copper, TiN and AuAl₂, and in an earlier test by 38 in VN."}, "notes": ["The spectrum is that of independent particles, without local fields or spin–orbit coupling. The free electrons' damping isn't calculated, but taken as 0.1 eV. The transitions between bands are smeared by 0.1 eV, and their lifetimes, which would smooth peaks and dips, are left out.", "A reflectance is a flat surface's at normal incidence, and the colour is that of its mirror reflection in daylight. They and ε are means over polarisations. The film is free-standing and has that mean ε, and the sunlight is AM1.5G. The sphere is far smaller than the wavelength, and a value for a range is a mean over photon energy.", "The lowest plasmon is taken as the first energy at which ε₁ rises through zero with an ε₂ under 2, or under 5 if that zero is sharp. The strongest peak of energy loss can lie far higher. Over 8 eV ε₁ often grazes zero, so the plasmon can be many eV wide, and another zero could have counted. Its energy hasn't been tested against measurement."], "structure": {"cell": {"a": 7.385, "c": 4.983}, "sites": [["Nb", "6g", 0.2462, 0, 0.25], ["V", "4d", "1/3", "2/3", 0], ["Si", "6g", 0.5973, 0, 0.25]], "relaxed_in": "r²SCAN", "starting_structure": "a guess, made by putting other elements into another crystal's structure, and relaxing or resizing it with learned potentials"}, "values": {"unscreened_plasma_energy_of_free_electrons_eV": 2.24, "least_unscreened_plasma_energy_over_polarisations_eV": 1.92, "polarisation_of_plasmon_and_onset": "along c", "lowest_plasmon_eV": 20.64, "interband_onset_eV": null, "reflectance_percent": {"450 nm": 50, "550 nm": 51, "633 nm": 56, "650 nm": 56}, "permittivity_at_633_nm": {"ε1": 1.6, "ε2": 24}, "interband_ε2": {"0.5 eV": 88, "0.75 eV": 59, "1 eV": 41, "1.25 eV": 31, "1.5 eV": 25, "2 eV": 23, "3 eV": 18, "5 eV": 8.7}, "colour_CIELAB": {"L*": 77, "a*": 3, "b*": 1, "C*": 3}, "sunlight_absorbed_by_an_opaque_piece_percent": 43, "daylight_through_a_10_nm_film_percent": 22, "width_of_hyperbolic_range_eV": 0.0, "absorption_of_a_small_sphere_in_water_um2_per_um3": {"400 to 700 nm": 12, "700 to 1350 nm": 4.6}, "mean_interband_ε2_from_800_to_2500_nm": 46}, "ground_state": {"method": "r²SCAN", "program": "dft", "energy_above_hull_meV_per_atom": 20, "magnetic_order": "none"}, "notes_on_the_results": {"notes": ["The free electrons' plasma energy is 2.24 eV (1.9 across c and 2.8 along c). The plasmon is given for light polarised along c, where the crystal conducts best. That polarisation's ε₁ first rises through zero at 0.28 eV, but with an ε₂ of 123 that is too damped to count as a plasmon. The lowest zero that is sharp, or has little loss, is the plasmon at 20.64 eV.", "For light polarised along c, the ε₂ of the transitions between bands is already over 1 at 0.3 eV, the lowest energy that is looked at, so no onset is given. A clear window, in which it stays under 1 just above the plasmon, is looked for only where the plasmon lies under 5 eV.", "At 633 nm, by axis, ε is 3.3 + 24i across c and −1.7 + 23i along c. Depending on the polarisation, it reflects 55% across c and 58% along c, a contrast of 3 points.", "The absorption of a small sphere of it in water has no strong, clear peak between 0.5 and 5 eV, but rises to 57 μm² per μm³ by 5 eV. The sphere's plasmon needs ε₁ near −3.5 and a small ε₂.", "From 5.07 eV to 6.07 eV, ε₁ is negative for one polarisation and positive for another, and that is the widest of several such stretches. But to count as hyperbolic it has to be larger in size than ε₂ in both, and no such range is 0.05 eV wide. Within that stretch it comes nearest at 5.62 eV, where ε is 2.0 + 9.4i across c and −1.7 + 8.0i along c."]}, "run_times": {"this_property": ["r²SCAN single point with independent-particle optics (16 atoms, 324 k-points, 201 bands, k·p interpolation between the k-points): 2.7 min on 4 vCPUs (AMD EPYC)."]}}